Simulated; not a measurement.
{"formula": "CuAg2Au", "space_group": "I4/mmm", "property": "Mössbauer parameters", "of": {"nucleus": "197Au"}, "method": {"name": "r²SCAN", "program": "dft", "known_error": "Those of linear gold(I) were 11 to 38% too small, and those of square-planar gold(III) up to 1.9 mm/s off, most of all where the measured one is near zero."}, "notes": ["Spin–orbit coupling is left out, which can move the gradients at and beside Au. In our tests it moved some heavy elements' by next to nothing, and Bi's in Bi₂Se₃ by over half."], "caution": "Some of these results are doubtful; see the notes after them.", "structure": {"cell": {"a": 4.081, "c": 15.264}, "sites": [["Cu", "4d", 0, 0.5, 0.25], ["Ag", "4c", 0, 0.5, 0], ["Ag", "4e", 0, 0, 0.1348], ["Au", "4e", 0, 0, 0.3621]], "relaxed_in": "r²SCAN", "starting_structure": "a calculated one from the Alexandria database"}, "values": {"sites": {"Au": {"isomer_shift_mm_per_s": null, "quadrupole_splitting_mm_per_s": 0.12}}}, "ground_state": {"method": "r²SCAN", "program": "dft", "energy_above_hull_meV_per_atom": 27, "magnetic_order": "none"}, "notes_on_the_results": {"notes": ["The parameters are for atoms at rest. Velocities are for the γ ray of 77.3 keV. The splitting has the sign of eQVzz, for the ground level's tabulated quadrupole moment Q of +547 mb (Stone, IAEA, INDC(NDS)-0833, 2021).", "At Au the isomer shift comes out as +1.95 mm/s.", "At Au, a coarser mesh of k-points changes the quadrupole splitting by 0.05 mm/s.", "So its gradient, in 10²¹ V/m², isn't given as a value: Vzz = +1.14 along c and η = 0.", "By Löwdin's projections in the DFT code, Au's d orbitals hold 9.79 electrons, and dxy + dx²−y² − (dxz + dyz)/2 − dz² is 0.00, with z along the axis of Vzz. These counts move charge from anions to cations, so they compare only between sites with like neighbours, and to about 0.03 electron. A positive imbalance makes Vzz more positive, but uneven p orbitals, which aren't counted, often outweigh it.", "The isomer shift is against a source in Pt, from the density at the nucleus by a straight line that is fitted to the measured shifts of 12 sites. It misses those by nearly a fifth of their range, so the shift isn't given as a value."]}, "run_times": {"this_property": ["r²SCAN single point with electric field gradients (8 atoms, 3,087 k-points): 85 s on 4 vCPUs (Intel Xeon).", "r²SCAN single point with electric field gradients on a coarser k-mesh as a check (8 atoms, 1,728 k-points): 38 s on 4 vCPUs (Intel Xeon).", "r²SCAN single point (8 atoms, 800 k-points): 38 s on 4 vCPUs (Intel Xeon).", "Together these used 11 vCPU-minutes."]}}